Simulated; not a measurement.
{"material": "amorphous Ge₁₅Se₇₇Te₈", "family": "selector and phase-change alloys", "design": {"base": "Se", "second": "Ge", "second_percent": 15, "third": "Te", "third_percent": 8, "fourth": null, "fourth_percent": 0}, "nominal_atomic_percent": {"Ge": 15.0, "Se": 77.0, "Te": 8.0}, "method": "One cell of this glass, which learned potentials quenched from the melt and DFT then relaxed. One cell's values scatter about the glass's. The melts were cooled under a load, which was chosen to bring six trial glasses near their measured densities. So fast a quench leaves more disorder than a real glass has, and the composition may really crystallise or unmix. VASP then calculated the cells in r²SCAN+rVV10 at one k-point, without spin. A cell counts as relaxed if no force is over 0.15 eV/Å. A learned potential proposes how the ions follow a strain or a field, and directions in which it slides are pinned. That can leave one cell's modulus a fifth too high. The moduli are Voigt's averages, an upper bound. Neighbours are counted within 0.4 Å of the sum of their covalent radii but not across four-membered rings, and their means are over the atoms. The mean bond length averages each kind of bond's median. The formation energy is from the elements' crystals and molecules, whose runs had their own cutoff and k-meshes, with no correction. The electrons' responses are plain r²SCAN's. The spectrum is of independent electrons on a finer mesh, with the empty bands raised by HSE06's shift. Tauc's line is fitted where α is 100,000 to 400,000 per cm. The index is at 1550 nm, from that spectrum alone. The index leaves out the defects' absorption, below the Tauc gap or under 0.25 eV in r²SCAN. A nearly gapless cell's index can be a fifth from the others'.", "check_against_measurements": {"summary": "Against measurements on chalcogenide films and glasses, this method's mean error, and its root-mean-square error in a change, were: density 3% low and 4% (32 cases, and 1 with no value); Young's modulus 14% low and 20% (32 cases); index 7% high and 11% (18 cases); dielectric constant κ 4% high and 24% (8 cases, and 2 with no value); Tauc gap 22% low and 29% (27 cases). Over amorphous materials of all sorts, they were 1% high and 2% for 50 bond lengths, and 1% high and 13% for 53 coordination numbers. Between like materials the Tauc gap did no better than predicting no change. There were too few cases to judge dielectric constant κ. No formation energy or thermal conductivity was compared.", "properties": {"density": {"bar": "met", "least_change_taken_as_resolved": "10%"}, "Young's modulus": {"bar": "missed, with an error in a change of 20%, against a bar of 13% and 44% for predicting no change", "least_change_taken_as_resolved": "22%"}, "refractive index": {"bar": "missed, with an error in a change of 11%, against a bar of 3.5% and 22% for predicting no change", "least_change_taken_as_resolved": "13%"}, "mean bond length": {"bar": "missed, with an error in a change of 2.7% among films, against a bar of 2% and 22% for predicting no change", "least_change_taken_as_resolved": "4%"}, "mean coordination number": {"bar": "missed, with an error in a change of 13% (15% among films), against a bar of 10% and 69% for predicting no change", "least_change_taken_as_resolved": "17%"}}, "failed": {"Tauc gap, between like materials": "an error in a change of 29%, against a bar of 9% and 24% for predicting no change"}}, "atoms_in_the_cell": {"Ge": 15, "Se": 77, "Te": 8}, "density_g_per_cm3": 4.37, "youngs_modulus_gpa": 14.469, "mean_coordination": 2.32, "mean_bond_length_angstrom": 2.406, "formation_energy_ev_per_atom": -0.041, "bulk_modulus_gpa": 11.551, "shear_modulus_gpa": 5.603, "failures": [], "structure_from_the_learned_potential": {"cubic_cell_side_angstrom": 14.629, "positions_angstrom": {"Ge": [[12.352, 0.336, 10.644], [4.887, 3.028, 12.415], [1.315, 11.262, 1.493], [2.07, 3.616, 14.052], [7.839, 3.107, 13.187], [1.601, 9.331, 9.216], [14.505, 5.715, 0.955], [3.724, 7.09, 7.461], [0.965, 2.952, 7.429], [5.729, 13.908, 7.503], [11.009, 1.718, 13.696], [0.583, 0.152, 9.582], [12.482, 0.556, 2.303], [13.525, 8.28, 13.475], [2.542, 0.305, 5.379]], "Se": [[9.003, 11.573, 13.711], [11.381, 10.439, 8.641], [13.268, 4.994, 5.56], [5.315, 1.018, 3.12], [13.146, 0.36, 8.419], [3.86, 0.895, 12.186], [1.614, 2.31, 9.616], [3.457, 10.433, 2.144], [9.104, 10.666, 7.689], [3.824, 8.375, 9.448], [12.543, 6.606, 1.947], [6.291, 14.459, 9.791], [1.509, 7.088, 6.577], [4.333, 11.803, 5.08], [6.781, 3.442, 11.048], [12.077, 11.868, 11.739], [11.565, 7.509, 0.001], [3.128, 1.623, 3.473], [12.223, 8.575, 7.619], [8.76, 0.952, 13.571], [2.198, 13.105, 8.996], [14.044, 13.704, 3.34], [1.341, 10.932, 13.741], [8.456, 8.495, 7.245], [7.564, 14.593, 6.102], [9.253, 5.352, 2.953], [7.495, 12.595, 12.204], [10.881, 3.708, 0.373], [9.198, 14.203, 7.778], [13.634, 10.655, 13.756], [6.599, 4.204, 5.229], [2.564, 1.26, 14.123], [14.402, 10.028, 2.651], [0.777, 7.469, 10.491], [5.894, 3.287, 14.547], [0.4, 1.259, 5.838], [1.336, 9.444, 6.833], [1.253, 4.992, 2.752], [11.779, 3.429, 4.619], [10.535, 13.467, 10.71], [10.388, 12.518, 2.413], [7.597, 8.244, 14.003], [12.964, 2.856, 2.611], [5.983, 10.969, 11.585], [8.294, 1.01, 9.405], [9.519, 4.763, 13.346], [10.381, 10.336, 12.261], [7.423, 3.895, 3.045], [11.165, 9.26, 4.214], [5.264, 8.068, 5.961], [3.932, 0.799, 7.253], [4.165, 4.798, 7.951], [3.103, 4.769, 1.299], [13.176, 7.651, 11.175], [3.904, 8.585, 13.056], [1.324, 11.36, 10.397], [8.217, 3.222, 6.575], [9.512, 7.061, 10.456], [7.508, 10.985, 4.507], [13.128, 9.401, 5.585], [2.138, 12.591, 5.164], [4.851, 10.571, 13.688], [0.975, 13.634, 1.597], [14.347, 3.827, 14.125], [0.919, 7.431, 14.356], [9.804, 4.954, 7.026], [7.293, 13.3, 1.519], [12.481, 0.072, 14.585], [6.448, 7.626, 1.482], [10.313, 0.123, 3.171], [5.156, 14.136, 1.231], [14.363, 14.272, 11.748], [13.663, 4.299, 7.746], [11.79, 2.446, 11.546], [3.101, 4.577, 12.137], [7.125, 11.04, 2.233], [2.71, 4.1, 6.241]], "Te": [[5.986, 6.981, 12.626], [10.104, 11.513, 4.772], [8.256, 7.684, 3.211], [2.138, 8.508, 3.25], [5.106, 11.412, 7.497], [7.307, 7.805, 9.476], [4.5, 6.91, 3.833], [10.038, 4.719, 9.559]]}}, "structure_relaxed_by_dft": {"cubic_cell_side_angstrom": 14.601, "positions_angstrom": {"Ge": [[12.346, 0.298, 10.578], [4.85, 3.035, 12.331], [1.261, 11.141, 1.511], [2.023, 3.605, 13.984], [7.806, 3.108, 13.078], [1.669, 9.385, 9.371], [14.461, 5.624, 1.037], [3.716, 7.105, 7.553], [0.956, 2.954, 7.343], [5.748, 13.968, 7.444], [10.965, 1.69, 13.603], [0.626, 0.16, 9.509], [12.416, 0.432, 2.242], [13.503, 8.248, 13.619], [2.543, 0.305, 5.302]], "Se": [[9.025, 11.436, 13.553], [11.417, 10.619, 8.591], [13.135, 4.911, 5.411], [5.357, 1.024, 3.071], [13.136, 0.332, 8.35], [3.802, 0.898, 12.101], [1.603, 2.354, 9.543], [3.411, 10.358, 2.165], [9.133, 10.748, 7.603], [3.852, 8.31, 9.588], [12.487, 6.474, 2.046], [6.276, 14.49, 9.738], [1.475, 7.192, 6.719], [4.303, 11.736, 5.029], [6.724, 3.524, 10.951], [12.19, 11.81, 11.726], [11.523, 7.47, 0.135], [3.142, 1.597, 3.384], [12.227, 8.657, 7.748], [8.712, 0.928, 13.407], [2.301, 13.117, 8.945], [14.04, 13.648, 3.301], [1.327, 10.852, 13.706], [8.592, 8.529, 7.279], [7.561, 0.081, 6.055], [9.195, 5.389, 2.886], [7.579, 12.427, 11.962], [10.806, 3.673, 0.316], [9.208, 14.264, 7.735], [13.568, 10.642, 13.783], [6.559, 4.218, 5.244], [2.637, 1.27, 14.111], [14.238, 10.018, 2.641], [0.813, 7.538, 10.653], [5.871, 3.21, 14.469], [0.393, 1.277, 5.738], [1.409, 9.545, 6.991], [1.241, 4.72, 2.752], [11.619, 3.31, 4.554], [10.563, 13.369, 10.655], [10.517, 12.267, 2.271], [7.508, 8.24, 14.116], [12.75, 2.771, 2.538], [5.867, 10.948, 11.472], [8.282, 1.08, 9.349], [9.488, 4.764, 13.25], [10.53, 10.203, 12.247], [7.388, 3.885, 3.068], [11.139, 8.951, 4.282], [5.329, 8.022, 6.088], [3.937, 0.882, 7.138], [4.122, 4.784, 7.952], [3.068, 4.731, 1.26], [13.167, 7.634, 11.321], [3.834, 8.643, 13.11], [1.633, 11.454, 10.53], [8.221, 3.319, 6.608], [9.533, 7.165, 10.548], [7.578, 11.111, 4.486], [13.09, 9.295, 5.608], [2.115, 12.563, 5.155], [4.764, 10.68, 13.603], [0.945, 13.528, 1.513], [14.265, 3.827, 14.05], [0.921, 7.422, 14.525], [9.732, 5.113, 7.081], [7.296, 13.221, 1.345], [12.408, 14.591, 14.494], [6.282, 7.65, 1.567], [10.253, 14.466, 3.085], [5.19, 14.126, 1.19], [14.384, 14.263, 11.683], [13.575, 4.258, 7.604], [11.756, 2.416, 11.455], [3.052, 4.589, 12.089], [7.101, 11.013, 2.235], [2.695, 4.15, 6.201]], "Te": [[5.94, 7.08, 12.589], [10.214, 11.321, 4.674], [8.134, 7.663, 3.263], [2.134, 8.534, 3.502], [5.141, 11.469, 7.449], [7.385, 7.973, 9.531], [4.377, 6.914, 3.989], [9.968, 4.808, 9.607]]}}, "run_times": ["melt and quench on a learned NEP in LAMMPS, and an anneal on PET-MAD-S 1.6, 6 runs (100 atoms): 1,190 to 1,792 s each on 4 vCPUs (AMD EPYC).", "r²SCAN+rVV10 relaxation in VASP, 6 runs (100 atoms): 423 to 3,025 s each on 16 vCPUs (AMD EPYC).", "r²SCAN response to a field in VASP, 4 runs (100 atoms): 1,415 to 4,266 s each on 16 vCPUs (AMD EPYC, Intel Xeon).", "r²SCAN+rVV10 force constants in VASP, 4 runs (100 atoms): 511 to 1,126 s each on 16 vCPUs (AMD EPYC).", "r²SCAN+rVV10 elastic constants in VASP, 6 runs (100 atoms): 957 to 2,057 s each on 16 vCPUs (AMD EPYC).", "HSE06 levels in VASP, 4 runs (100 atoms): 224 to 359 s each on 16 vCPUs (AMD EPYC).", "r²SCAN optical spectrum in VASP, 4 runs (100 atoms): 548 to 1,054 s each on 16 vCPUs (AMD EPYC, Intel Xeon)."]}